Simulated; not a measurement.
{"formula": "Na3SbO4", "space_group": "P2/c", "property": "Bader charges", "method": {"name": "r²SCAN, with Bader's analysis of the density", "program": "our DFT code", "known_error": "In our tests on over 100 crystals, our DFT code's and VASP's mean charges of an element differed by 0.01 e in the median, and by about 0.3 e at most, in perchlorates, where our DFT code's match a calculation with all the electrons."}, "notes": ["Sites are numbered by element in the order of the structure's list, and are given only where an element's atoms differ by 0.05 e or more.", "A Bader charge is not an oxidation state: in a salt it's usually smaller, and in an alloy it also counts how the atoms share the space.", "Our own script averages the atoms' charges, and gives any maximum of the density on a bond between two like atoms of a non-metal or metalloid to those atoms.", "The values leave out spin–orbit coupling.", "The remaining notes are on the crystal's structure and ground state.", "The gap in r²SCAN is typically 20 to 30% too narrow, by our tests."], "structure": {"cell": {"a": 5.772, "b": 6.566, "c": 5.427, "beta": 109.46}, "sites": [["Na", "2e", 0, 0.1018, 0.25], ["Na", "2e", 0, 0.6249, 0.25], ["Na", "2f", 0.5, 0.8851, 0.25], ["Sb", "2f", 0.5, 0.3684, 0.25], ["O", "4g", 0.2723, 0.1667, 0.0409], ["O", "4g", 0.3036, 0.4032, 0.5009]], "relaxed_in": "r²SCAN", "starting_structure": "a measured one from the Crystallography Open Database"}, "values": {"mean_charges_e": {"Na": 0.87, "Sb": 2.94, "O": -1.38}, "charges_of_unlike_sites_e": {"O1": -1.41, "O2": -1.36}, "mean_basin_volumes_Å3": {"Na": 8.0, "Sb": 9.5, "O": 15.8}}, "ground_state": {"method": "r²SCAN", "program": "our DFT code", "energy_above_hull_meV_per_atom": 0, "magnetic_order": "none"}, "run_times": {"this_property": ["Our DFT code, r²SCAN single point with Bader charges (16 atoms, 192 k-points): 8 s on 16 vCPUs (AMD EPYC)."]}}